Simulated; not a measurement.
{"formula": "TaSbO4", "space_group": "Pnna", "property": "core-level binding energy in X-ray photoemission", "of": {"line": "Ta 4f7/2"}, "method": {"name": "HSE06 without the valence electrons' spin–orbit coupling, with a core electron taken out of one atom in a supercell of 96 atoms, and the valence electrons relaxed (ΔSCF)", "program": "dft", "known_error": "In our tests without moments, this calculation in HSE06 put 15 measured lines of elements past Ti too low by 0.4 to 2.8 eV, so only differences between one element's crystals should be set against measurements."}, "notes": ["The hole leaves the supercell charged. The DFT code adds 0.35 eV for its periodic images, with the electrons' permittivity of 5.1 to 5.6 that it gives in r²SCAN.", "Counted from the valence band's top, an energy tells as much of that top as of the atom's charge, and a spectrum that is counted from the Fermi level would lie higher.", "By the DFT code's own estimate, its PAW data for the atom with the hole could move these energies by up to 0.25 eV.", "The energies are the calculation's own, with no measured line to set their scale. In the supercell, the DFT code's search for a lower state of the electrons was off. Satellites, vibrations and surfaces are left out.", "The remaining notes are on the crystal's structure and ground state.", "In a wide-gap oxide of Ti, V, Nb, Ta, Mo or W, the gap in r²SCAN is typically 0 to 15% below the measured edge of absorption, by our tests."], "structure": {"cell": {"a": 5.56, "b": 11.887, "c": 4.97}, "sites": [["Ta", "4d", 0.1236, 0.25, 0.25], ["Sb", "4c", 0.25, 0, 0.6958], ["O", "8e", 0.0808, 0.0948, 0.4165], ["O", "8e", 0.1513, 0.6991, 0.5075]], "relaxed_in": "r²SCAN", "starting_structure": "a calculated one from the Materials Project"}, "values": {"binding_energy_from_the_valence_band_top_eV": 23.26, "counted_from": "the valence band's top"}, "ground_state": {"method": "r²SCAN", "program": "dft", "energy_above_hull_meV_per_atom": 0, "magnetic_order": "none"}, "notes_on_the_results": {"notes": ["The same calculation in plain r²SCAN gives 24.12 eV. Part of that difference is the core's own, and alike in all of the element's crystals."]}, "run_times": {"this_property": ["HSE06 single point (24 atoms, 16 k-points): 19 s on 16 vCPUs (AMD EPYC).", "r²SCAN DFPT permittivity and Born charges with their ground state (24 atoms, 24 k-points, further k-points of its own for the field's response): 19 s on 16 vCPUs (AMD EPYC).", "pydefect, image-charge correction: 1 s on 4 vCPUs (Intel Xeon).", "HSE06 ΔSCF core-level binding energy from a ground state and a spin-polarised core-hole run (96 atoms, 4 k-points): 62 min on 32 vCPUs (Intel Xeon).", "r²SCAN single point (24 atoms, 16 k-points): 8 s on 4 vCPUs (AMD EPYC).", "r²SCAN ΔSCF core-level binding energy from a ground state and a spin-polarised core-hole run (96 atoms, 4 k-points): 61 s on 16 vCPUs (AMD EPYC).", "Together these used 33 vCPU-hours."]}}